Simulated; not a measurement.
{"formula": "Ni4Al", "space_group": "I4/m", "property": "magnetic ground state among collinear orders", "method": {"name": "r²SCAN", "program": "dft", "known_error": "On metals of V to Ni other than oxides and halides in our tests, it told rightly whether a magnet has a net moment or is an antiferromagnet in 82 of 96, made strong magnets' net moments 14% too large on average, and gave moments to 13 of 22 that have no magnetic order. Its competing phases and elements may have used one too. Put on one zero, their energies agreed within 0.13 meV per atom in nine of ten, but about one magnetic run in fifty ended in another state."}, "notes": ["The moments are spins alone, and a site's is that within a sphere whose radius is about 0.4 of its atom's shortest bond.", "Moments that are too large can reverse the polarisation's sign, as they do in iron.", "This is the lowest state found from 11 collinear starts. The list's distances and energies, per Ni, are from rougher runs with fewer k-points, on the structure relaxed from parallel spins.", "In our tests r²SCAN made most magnetic metals' net moments too large, a few by over half. A weak moment can be several times too large, and even a large one may not be real."], "caution": "Some of these results are doubtful; see the notes after them.", "structure": {"cell": {"a": 5.55, "c": 3.546}, "sites": [["Ni", "8h", 0.197, 0.3998, 0], ["Al", "2a", 0, 0, 0]], "relaxed_in": "r²SCAN", "starting_structure": "a calculated one from the Alexandria database"}, "values": {"magnetic_order": "ferromagnetic", "kind_of_order_is_decided_in_this_method": true, "net_moment_μB_per_formula_unit": 1.53, "magnetisation_T": 0.33, "site_moments_μB": {"Ni": 0.43}, "spin_polarisation_at_fermi_level_percent": -53, "list_of_orders": [{"order": "parallel spins", "energy_meV_per_magnetic_atom": 0}, {"order": "spins opposed in 1/3 of the Ni–Ni pairs at 3.54 Å (0.4 μB on only half of the Ni)", "energy_meV_per_magnetic_atom": 10.6}, {"order": "no moments", "energy_meV_per_magnetic_atom": 16.4}]}, "ground_state": {"method": "r²SCAN", "program": "dft", "energy_above_hull_meV_per_atom": 49}, "notes_on_the_results": {"notes": ["By their coarse meshes of k-points, the list's energies can be several meV off.", "The polarisation is averaged over about 0.1 eV, and is negative since it favours the minority spin.", "DFT often gives a metal weak moments that the real one lacks, so this one's may not be real."]}}